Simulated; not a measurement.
{"formula": "Na3PaGe2Se6", "space_group": "C2/m", "property": "band gap", "method": {"name": "HSE06, without phonons or spin–orbit coupling, but for the values that name the coupling", "program": "dft", "known_error": "In our three tests on gaps that end in an empty f level, HSE06 without spin–orbit coupling lay 0 to 1.1 eV above the measured optical gap."}, "notes": ["The change that spin–orbit coupling makes to the gap is from HSE06 made self-consistent with it.", "Coordinates of k are in the reciprocal axes of the conventional cell.", "The remaining notes are on the crystal's structure and ground state.", "Few compounds of Pa have been made, so a missing competing phase is likelier than usual."], "values": {"band_gap_eV": 2.0, "gap_type": "indirect", "valence_top_at": "zone-boundary point k = (0, 1, 0)", "conduction_bottom_at": "zone-boundary point k = (0, 1, 0.5)", "least_direct_gap_eV": 2.08, "least_direct_gap_at": "zone-boundary point k = (0.5, 0.5, 0)", "band_gap_with_spin_orbit_eV": 1.88, "least_direct_gap_with_spin_orbit_eV": 1.94}, "structure": {"cell": {"a": 7.096, "b": 12.29, "c": 7.128, "beta": 109.34}, "sites": [["Na", "2a", 0, 0, 0], ["Na", "4g", 0, 0.3286, 0], ["Pa", "2d", 0, 0.5, 0.5], ["Ge", "4h", 0, 0.1653, 0.5], ["Se", "4i", 0.2472, 0, 0.7259], ["Se", "8j", 0.2392, 0.3362, 0.7259]], "relaxed_in": "r²SCAN+rVV10", "starting_structure": "a calculated one from the Alexandria database"}, "ground_state": {"method": "r²SCAN+rVV10", "program": "dft", "energy_above_hull_meV_per_atom": 19, "band_gap_eV": 1.28, "band_gap_with_spin_orbit_eV": 1.1, "magnetic_order": "none"}, "run_times": {"this_property": ["HSE06 single point with band energies, 2 runs (12 atoms): 80 s (18 k-points, bands at 4 k-points) and 4.9 min (63 k-points, bands at 6 k-points) on 16 vCPUs (Intel Xeon).", "HSE06+SOC single point with band energies (12 atoms, 18 k-points, bands at 4 k-points): 3.0 min on 32 vCPUs (AMD EPYC).", "Together these used 3.3 vCPU-hours."]}}